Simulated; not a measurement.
{"formula": "CaCo2(PO4)2", "space_group": "C2/c", "property": "effective masses", "method": {"name": "r²SCAN+U without spin–orbit coupling or phonons, as the bare bands' conductivity masses, averaged over each edge's carriers at 300 K", "program": "The DFT code and BoltzTraP2 26.3.1"}, "notes": ["A carrier's mass is the harmonic mean over directions.", "The distance to the next band is the least at one k-point, among the states within 0.1 eV of the edge.", "A density-of-states mass is that of one band with both spins which would hold as many carriers.", "The moments are held in their order, which a real crystal may have lost at 300 K. Another order, even of nearly the same energy, can halve or double a heavy mass.", "Values are capped at 50 mₑ. A heavier mass is only rough, and the interpolation's noise can make it far too light.", "These masses can depend strongly on the U, and with the same U two codes differed by a quarter in one of our tests. Real carriers in such a crystal may hop as small polarons, which are left out.", "Coordinates of k are in the reciprocal axes of the conventional cell.", "The remaining notes are on the crystal's structure and ground state.", "In our tests on oxides, the gap in r²SCAN with a U missed measured ones by 0.5 eV on average, and was about as often too wide as too narrow.", "r²SCAN+U can choose the wrong magnetic order, or give one to a crystal that really has none."], "caution": "Some of these results are doubtful; see the notes after them.", "values": {"electron_mass_mₑ": 19, "electron_masses_by_direction_mₑ": {"along a": 7.5, "along b": 41, "normal to the ab plane": "over 50"}, "electron_density_of_states_mass_mₑ": 11, "effective_density_of_conduction_states_at_300_K_per_cm3": 9.1e+20, "conduction_bottom_at": "zone-boundary point k = (0.5, 0.5, 0)", "distance_to_the_next_conduction_band_of_its_spin_eV": 0.0, "distance_to_the_conduction_bottom_of_the_other_spin_eV": 0.73, "hole_mass_mₑ": 4.2, "hole_masses_by_direction_mₑ": {"at 6° from c": 1.9, "at 6° from the normal to the bc plane": 9.4, "along b": 12}, "hole_density_of_states_mass_mₑ": 2.8, "effective_density_of_valence_states_at_300_K_per_cm3": 1.2e+20, "valence_top_at": "Γ", "distance_to_the_next_valence_band_of_its_spin_eV": 0.0, "distance_to_the_valence_top_of_the_other_spin_eV": 0.17}, "structure": {"cell": {"a": 16.36, "b": 5.072, "c": 17.438, "beta": 119.32}, "sites": [["Ca", "8f", 0.1657, 0.1614, 0.1493], ["Co", "4c", 0.25, 0.25, 0], ["Co", "4e", 0, 0.0504, 0.25], ["Co", "8f", 0.0923, 0.1993, 0.4615], ["P", "8f", 0.0169, 0.2948, 0.6084], ["P", "8f", 0.2127, 0.2198, 0.3689], ["O", "8f", 0.0281, 0.403, 0.116], ["O", "8f", 0.0623, 0.1544, 0.6982], ["O", "8f", 0.0878, 0.2207, 0.9471], ["O", "8f", 0.0715, 0.1854, 0.564], ["O", "8f", 0.1104, 0.2286, 0.3512], ["O", "8f", 0.2217, 0.309, 0.2902], ["O", "8f", 0.229, 0.0869, 0.5537], ["O", "8f", 0.2467, 0.4413, 0.1012]], "relaxed_in": "r²SCAN+U (U = 2.3 eV on Co)", "starting_structure": "a calculated one from the Materials Project"}, "ground_state": {"method": "r²SCAN+U", "program": "dft", "energy_above_hull_meV_per_atom": 6, "magnetic_order": "ferrimagnetic", "kind_of_order_is_decided_in_this_method": false}, "notes_on_the_results": {"notes": ["Electrons, whose edge lies at the zone-boundary point k = (0.5, 0.5, 0): 7.53 mₑ along a, 40.6 along b and over 1700 normal to the ab plane, with a harmonic mean of 19.0. Their density-of-states mass, that of one band with both spins which would hold as many carriers as all their valleys do, is 10.9 mₑ. At the edge's own wavevector, the next band of its spin lies 0.06 eV higher. Among the states within 0.1 eV of the edge, that vertical distance falls to zero. The other spin's edge lies about 0.73 eV higher.", "The remaining notes are on the crystal's structure and ground state.", "The crystal's relaxation moved far from the starting structure.", "The crystal lies 6 meV per atom above another structure of this formula, one built by analogy with a form of CaZn₂P₂O₈, in space group P-1.", "The magnetic order is undecided, since the lowest states are too close to rank with confidence.", "The gap depends on the order: in r²SCAN+U and on the same k-points, another state, with opposed spins and no net moment, has a gap that is 0.10 eV wider."], "on_the_method": {"known_error": "We have no test on magnets or on bands as narrow as its electrons' and holes', whose masses depend strongly on the functional and the U, and whose real carriers often hop as small polarons."}}, "run_times": {"this_property": ["r²SCAN+U single point with band energies, 9 runs (52 atoms, 100 k-points, spin-polarised): from 89 s (bands at 36 k-points) to 4.8 min (bands at 160 k-points) on 16 vCPUs (AMD EPYC), summing to 31 min.", "BoltzTraP2, band interpolation and Boltzmann transport (52 atoms, 18 bands, 538 irreducible k-points): 35 s on 4 vCPUs (AMD EPYC).", "Together these used 8.3 vCPU-hours."]}}